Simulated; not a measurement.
{"formula": "Sc2FeC2", "space_group": "Pnma", "property": "electric field gradients and quadrupole couplings", "method": {"name": "r²SCAN", "program": "dft", "known_error": "In our tests on 74 crystals, none a known magnet or with a U, 83 quadrupole couplings lay typically 10% from the measured ones, but small ones can be far off, and in four salts with nearly degenerate d orbitals Fe's Mössbauer splittings were mostly 1.6 to 3 times too large."}, "notes": ["The gradients are for atoms at rest. Vzz is the tensor's principal value of largest size. A coupling is the size of eQVzz/h, for the isotope's tabulated quadrupole moment Q (Stone, IAEA, INDC(NDS)-0833, 2021). A site's number counts its element's sites in the structure's order.", "The remaining notes are on the crystal's structure and ground state.", "r²SCAN puts the magnetic metals Cr, Fe and Co too low in energy beside many of their compounds, so one that has been made can seem unstable, most of all where that element is among its competing phases.", "r²SCAN can give a metal moments that are too large, or that the real one lacks, and can choose the wrong order."], "caution": "Some of these results are doubtful; see the notes after them.", "structure": {"cell": {"a": 6.067, "b": 4.687, "c": 9.078}, "sites": [["Sc", "4c", 0.0332, 0.25, 0.2161], ["Sc", "4c", 0.1684, 0.25, 0.5601], ["Fe", "4c", 0.2203, 0.25, 0.8643], ["C", "4c", 0.3216, 0.25, 0.0543], ["C", "4c", 0.4515, 0.25, 0.7352]], "relaxed_in": "r²SCAN", "starting_structure": "a calculated one from the Alexandria database"}, "values": {"sites": {"Sc1": {"Vzz_1e21_V_per_m2": 6.19, "asymmetry": 0.11, "isotope": "45Sc", "quadrupole_coupling_size_MHz": 32.9, "highest_NQR_line_MHz": 7.05}, "Sc2": {"Vzz_1e21_V_per_m2": 3.16, "asymmetry": 0.31, "Vzz_axis": "at 16° to its shortest bond (to C)", "isotope": "45Sc", "quadrupole_coupling_size_MHz": 16.8, "highest_NQR_line_MHz": 3.57}, "Fe": {"Vzz_1e21_V_per_m2": -5.99, "asymmetry": 0.47}, "C1": {"Vzz_1e21_V_per_m2": -1.17, "asymmetry": 0.02}, "C2": {"Vzz_1e21_V_per_m2": 1.45, "asymmetry": 0.85}}}, "ground_state": {"method": "r²SCAN", "program": "dft", "energy_above_hull_meV_per_atom": 70, "magnetic_order": "ferrimagnetic"}, "notes_on_the_results": {"notes": ["At Fe, C1 and C2, a coarser mesh of k-points may change the gradient by up to a quarter, or by 0.04 × 10²¹ V/m² where it is small.", "The gradients are those of the magnetic state, whose order, uneven filling of the orbitals or slight distortion can give a site a gradient or an asymmetry that the structure's symmetry forbids. Where it makes a site's atoms differ, the largest is given. Vzz runs from +2.69 to +3.16 at Sc2, from −5.99 to −5.56 at Fe, from −1.17 to −0.60 at C1 and from −1.35 to +1.45 at C2. An NQR line leaves out the hyperfine field of that order, which would split it.", "Where the asymmetry is near 1, Vzz's sign and axis say little.", "The remaining notes are on the crystal's structure and ground state.", "In its magnetic order, a distortion shifts atoms by up to 0.03 Å, which is averaged out in the structure that is given."]}, "run_times": {"this_property": ["r²SCAN single point with electric field gradients, 2 runs (20 atoms, spin-polarised): 3.0 min (336 k-points) and 4.6 min (700 k-points) on 16 vCPUs (Intel Xeon)."]}}